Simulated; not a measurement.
{"material": "amorphous Al₆₀Ca₂₆Ba₈Si₆ oxide", "family": "silicate glasses and oxynitrides", "design": {"base": "Al", "second": "Si", "second_percent": 6, "third": "Ca", "third_percent": 26, "fourth": "Ba", "fourth_percent": 8, "nitrogen": 0}, "nominal_atomic_percent": {"Al": 25.42, "Ba": 3.39, "Ca": 11.02, "O": 57.63, "Si": 2.54}, "method": "One cell of this glass, which learned potentials quenched from the melt and DFT then relaxed. One cell's values scatter about the glass's. Springs kept the hot anions from pairing. So fast a quench leaves more disorder than a real glass has, and the composition may really crystallise or unmix. VASP then calculated the cells in r²SCAN+rVV10 at one k-point, without spin. A cell counts as relaxed if no force is over 0.15 eV/Å. A learned potential proposes how the ions follow a strain or a field, and directions in which it slides are pinned. That can leave one cell's modulus a fifth too high. The moduli are Voigt's averages, an upper bound. Neighbours are counted within 1.32 times the cation's usual distance to its three nearest anions, and their means are over the cations. The mean bond length averages each kind of bond's median. The formation energy is from the elements' crystals and molecules, whose runs had their own cutoff and k-meshes, with no correction. The electrons' responses are plain r²SCAN's. The spectrum is of independent electrons on a finer mesh, with the empty bands raised by HSE06's shift. Tauc's line is fitted where α is 30,000 to 200,000 per cm, and no gap is given where it ends well below the cells' lowest transitions. The index is at 633 nm, from ε∞ in a finite field, with that spectrum's dispersion.", "check_against_measurements": {"summary": "Against measurements on dense films and bulk glasses of oxides and oxynitrides, this method's mean error, and its root-mean-square error in a change, were: density 1% low and 5% (45 cases); Young's modulus 18% low and 21% (29 cases); index 1% high and 3% (34 cases); dielectric constant κ 3% low and 37% (76 cases); Tauc gap 13% low and 23% (31 cases, and 1 with no value). Over amorphous materials of all sorts, they were 1% high and 2% for 50 bond lengths, and 1% high and 13% for 53 coordination numbers. No formation energy or thermal conductivity was compared.", "properties": {"density": {"bar": "met", "least_change_taken_as_resolved": "12%"}, "Young's modulus": {"bar": "missed, with an error in a change of 21% (23% among films), against a bar of 11% and 64% for predicting no change", "least_change_taken_as_resolved": "26%"}, "refractive index": {"bar": "missed, with an error in a change of 4.1% among films, against a bar of 3.5% and 19% for predicting no change", "least_change_taken_as_resolved": "7%"}, "dielectric constant κ": {"bar": "missed, with an error in a change of 37% (45% among films), against a bar of 15% and 90% for predicting no change", "least_change_taken_as_resolved": "45%"}, "Tauc gap": {"bar": "missed, with an error in a change of 23%, against a bar of 9% and 39% for predicting no change", "least_change_taken_as_resolved": "26%"}, "mean bond length": {"bar": "missed, with an error in a change of 2.7% among films, against a bar of 2% and 22% for predicting no change", "least_change_taken_as_resolved": "4%"}, "mean coordination number": {"bar": "missed, with an error in a change of 13% (15% among films), against a bar of 10% and 69% for predicting no change", "least_change_taken_as_resolved": "17%"}}}, "atoms_in_the_cell": {"Al": 26, "Ba": 4, "Ca": 11, "O": 58, "Si": 2}, "density_g_per_cm3": 3.209, "youngs_modulus_gpa": 94.718, "mean_coordination": 4.953, "mean_bond_length_angstrom": 2.111, "formation_energy_ev_per_atom": -3.27, "bulk_modulus_gpa": 80.25, "shear_modulus_gpa": 36.338, "failures": [], "structure_from_the_learned_potential": {"cubic_cell_side_angstrom": 11.161, "positions_angstrom": {"Al": [[3.193, 8.454, 7.57], [7.434, 2.977, 4.116], [3.644, 5.405, 3.202], [6.121, 3.449, 10.211], [3.259, 0.702, 2.731], [0.317, 1.129, 3.142], [0.854, 1.96, 0.341], [10.605, 5.422, 5.731], [7.791, 8.951, 5.344], [3.853, 1.824, 9.998], [1.54, 5.929, 7.96], [5.098, 9.845, 9.765], [4.165, 2.544, 4.52], [9.49, 6.932, 0.477], [3.435, 3.384, 1.065], [5.066, 8.066, 3.681], [8.67, 0.283, 3.751], [5.851, 7.612, 7.416], [8.748, 0.053, 7.068], [2.108, 8.079, 3.241], [3.937, 9.294, 1.41], [6.745, 0.565, 9.516], [9.058, 6.814, 3.637], [3.469, 3.143, 7.765], [10.261, 2.195, 5.624], [0.495, 4.698, 10.736]], "Ba": [[0.712, 0.148, 8.653], [3.63, 6.592, 10.833], [9.069, 2.031, 0.997], [5.227, 10.774, 5.939]], "Ca": [[0.648, 4.829, 2.55], [0.223, 9.797, 1.388], [7.393, 9.236, 1.49], [11.034, 8.484, 6.042], [8.5, 8.649, 9.149], [6.496, 5.541, 2.164], [4.214, 5.431, 5.979], [5.873, 1.585, 1.937], [1.893, 10.537, 4.924], [9.862, 3.917, 8.337], [6.487, 2.82, 7.253]], "O": [[9.629, 8.648, 0.169], [4.292, 7.565, 6.503], [2.398, 7.311, 8.62], [3.378, 4.131, 4.347], [0.765, 8.81, 4.033], [0.132, 0.419, 11.141], [4.06, 9.108, 10.845], [4.403, 10.929, 1.837], [10.739, 5.717, 0.699], [0.378, 1.271, 4.885], [10.754, 3.759, 6.156], [4.407, 2.792, 6.335], [4.774, 9.156, 8.209], [0.352, 2.506, 2.032], [7.627, 6.044, 4.306], [4.267, 4.872, 1.68], [4.951, 0.463, 9.63], [7.554, 3.888, 5.634], [5.305, 8.188, 1.893], [7.202, 0.591, 7.818], [7.383, 3.467, 2.453], [9.735, 9.916, 7.702], [6.342, 5.102, 10.935], [4.946, 6.334, 3.895], [0.38, 5.307, 9.114], [9.062, 5.825, 6.589], [8.492, 6.977, 1.967], [2.043, 9.626, 6.969], [3.521, 0.85, 4.508], [7.222, 2.017, 10.332], [1.646, 0.132, 2.642], [4.907, 3.175, 8.904], [4.87, 2.759, 0.133], [2.186, 6.335, 3.146], [8.28, 10.72, 5.368], [7.232, 8.629, 6.97], [9.19, 8.238, 4.637], [6.393, 8.972, 4.33], [2.704, 1.838, 8.608], [7.444, 4.337, 8.878], [5.929, 2.096, 4.308], [2.297, 8.609, 1.555], [7.522, 0.126, 2.452], [6.882, 10.062, 10.178], [2.774, 4.716, 7.64], [1.996, 4.434, 0.488], [6.302, 6.983, 9.069], [8.914, 1.982, 4.373], [8.58, 6.428, 10.164], [6.353, 5.969, 6.66], [3.546, 8.92, 3.929], [0.643, 6.412, 6.515], [10.121, 0.074, 2.804], [9.692, 1.544, 7.16], [10.979, 3.071, 10.497], [10.382, 5.73, 4.021], [2.597, 1.914, 0.142], [3.724, 2.376, 2.536]], "Si": [[7.65, 5.512, 5.833], [7.187, 5.762, 9.683]]}}, "structure_relaxed_by_dft": {"cubic_cell_side_angstrom": 11.146, "positions_angstrom": {"Al": [[3.185, 8.446, 7.558], [7.438, 2.976, 4.112], [3.631, 5.395, 3.198], [6.114, 3.449, 10.193], [3.263, 0.691, 2.724], [0.319, 1.118, 3.142], [0.853, 1.954, 0.338], [10.594, 5.421, 5.732], [7.787, 8.934, 5.335], [3.838, 1.825, 9.991], [1.539, 5.93, 7.952], [5.094, 9.829, 9.745], [4.154, 2.541, 4.513], [9.477, 6.934, 0.474], [3.43, 3.373, 1.068], [5.065, 8.047, 3.678], [8.658, 0.279, 3.75], [5.833, 7.602, 7.407], [8.727, 0.062, 7.059], [2.1, 8.068, 3.234], [3.939, 9.274, 1.411], [6.726, 0.57, 9.5], [9.045, 6.808, 3.625], [3.46, 3.146, 7.757], [10.259, 2.195, 5.621], [0.495, 4.696, 10.721]], "Ba": [[0.709, 0.132, 8.632], [3.645, 6.57, 10.827], [9.058, 1.995, 0.986], [5.246, 10.765, 5.91]], "Ca": [[0.637, 4.816, 2.551], [0.219, 9.78, 1.383], [7.38, 9.225, 1.497], [11.018, 8.483, 6.038], [8.486, 8.643, 9.137], [6.483, 5.539, 2.164], [4.207, 5.42, 5.969], [5.873, 1.594, 1.935], [1.891, 10.517, 4.913], [9.852, 3.874, 8.342], [6.472, 2.83, 7.23]], "O": [[9.598, 8.656, 0.174], [4.277, 7.55, 6.49], [2.392, 7.311, 8.621], [3.353, 4.12, 4.339], [0.758, 8.798, 4.027], [0.125, 0.415, 11.123], [4.065, 9.087, 10.832], [4.417, 10.907, 1.836], [10.739, 5.732, 0.697], [0.383, 1.257, 4.888], [10.746, 3.759, 6.156], [4.394, 2.789, 6.325], [4.768, 9.148, 8.186], [0.352, 2.494, 2.032], [7.608, 6.057, 4.302], [4.264, 4.86, 1.682], [4.932, 0.459, 9.615], [7.563, 3.887, 5.626], [5.3, 8.156, 1.888], [7.183, 0.602, 7.8], [7.382, 3.467, 2.447], [9.716, 9.906, 7.685], [6.327, 5.101, 10.922], [4.934, 6.317, 3.899], [0.383, 5.287, 9.093], [9.054, 5.841, 6.579], [8.476, 6.966, 1.957], [2.028, 9.611, 6.952], [3.518, 0.844, 4.503], [7.206, 2.015, 10.324], [1.649, 0.126, 2.635], [4.898, 3.173, 8.887], [4.859, 2.759, 0.128], [2.174, 6.326, 3.138], [8.26, 10.71, 5.365], [7.215, 8.615, 6.953], [9.187, 8.236, 4.62], [6.398, 8.958, 4.306], [2.678, 1.858, 8.613], [7.434, 4.331, 8.87], [5.93, 2.1, 4.314], [2.294, 8.599, 1.55], [7.512, 0.133, 2.448], [6.872, 10.052, 10.153], [2.782, 4.728, 7.634], [1.994, 4.411, 0.488], [6.286, 6.982, 9.061], [8.919, 1.979, 4.364], [8.573, 6.426, 10.149], [6.34, 5.954, 6.665], [3.545, 8.903, 3.911], [0.651, 6.416, 6.505], [10.109, 0.058, 2.809], [9.678, 1.545, 7.154], [10.955, 3.071, 10.492], [10.36, 5.715, 4.017], [2.594, 1.895, 0.158], [3.735, 2.366, 2.539]], "Si": [[7.64, 5.513, 5.828], [7.177, 5.759, 9.671]]}}, "run_times": ["melt and quench on the learned potential PET-MAD-S 1.6 (with VASP's single points, to correct its pressure), 6 runs (97 to 102 atoms): 6,918 to 9,320 s each on 4 vCPUs (AMD EPYC).", "r²SCAN+rVV10 relaxation in VASP, 6 runs (97 to 102 atoms): 295 to 727 s each on 16 vCPUs (AMD EPYC, Intel Xeon).", "r²SCAN response to a field in VASP, 4 runs (97 to 102 atoms): 1,169 to 1,685 s each on 16 vCPUs (AMD EPYC, Intel Xeon).", "r²SCAN+rVV10 force constants in VASP, 4 runs (97 to 102 atoms): 790 to 899 s each on 16 vCPUs (AMD EPYC).", "r²SCAN+rVV10 elastic constants in VASP, 6 runs (97 to 102 atoms): 704 to 1,203 s each on 16 vCPUs (AMD EPYC, Intel Xeon).", "HSE06 levels in VASP, 4 runs (97 to 102 atoms): 192 to 406 s each on 16 vCPUs (AMD EPYC, Intel Xeon).", "r²SCAN optical spectrum in VASP, 4 runs (97 to 102 atoms): 482 to 872 s each on 16 vCPUs (AMD EPYC, Intel Xeon)."]}